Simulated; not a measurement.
{"formula": "FeIr7", "space_group": "Fm-3m", "property": "magnetic ground state among collinear orders", "method": {"name": "r²SCAN", "program": "dft", "known_error": "On metals of V to Ni other than oxides and halides in our tests, it told rightly whether a magnet has a net moment or is an antiferromagnet in 82 of 96, made strong magnets' net moments 14% too large on average, and gave moments to 13 of 22 that have no magnetic order. Its competing phases and elements may have used one too. Put on one zero, their energies agreed within 0.13 meV per atom in nine of ten, but about one magnetic run in fifty ended in another state."}, "notes": ["The moments are spins alone, and a site's is that within a sphere whose radius is about 0.4 of its atom's shortest bond.", "A label such as Ir1 counts that element's sites, in the structure's order.", "The values with spin–orbit coupling rest on a further run, with no atom moved and the spins started along c. All the others leave it out.", "r²SCAN can give a metal moments that are too large, or that the real one lacks, and can choose the wrong order."], "caution": "Some of these results are doubtful; see the notes after them.", "structure": {"cell": {"a": 7.657}, "sites": [["Fe", "4a", 0, 0, 0], ["Ir", "4b", 0.5, 0.5, 0.5], ["Ir", "24d", 0, 0.25, 0.25]], "relaxed_in": "r²SCAN", "starting_structure": "a calculated one from the Alexandria database"}, "values": {"magnetic_order": "antiferromagnetic", "kind_of_order_is_decided_in_this_method": true, "net_moment_μB_per_formula_unit": 0.0, "site_moments_μB": {"Fe": [3.39, -3.39], "Ir1": [0.04, -0.04], "Ir2": [0.12, -0.12, 0.0]}, "with_spin_orbit": {"sizes_of_spin_moments_μB": {"Fe": 3.34}}, "without_it_on_the_same_k_points": {"sizes_of_spin_moments_μB": {"Fe": 3.36}}, "list_of_orders": [{"order": "the ground state's order (spins opposed in 2/3 of the Fe–Fe pairs at 5.42 Å)", "energy_meV_per_magnetic_atom": -111}, {"order": "spins opposed in half of the Fe–Fe pairs at 5.42 Å", "energy_meV_per_magnetic_atom": -71}, {"order": "parallel spins", "energy_meV_per_magnetic_atom": 0}, {"order": "no moments", "energy_meV_per_magnetic_atom": 1161}]}, "ground_state": {"method": "r²SCAN", "program": "dft", "energy_above_hull_meV_per_atom": 0}, "notes_on_the_results": {"notes": ["By their coarse meshes of k-points, the list's energies can be several meV off.", "Spins are opposed in 2/3 of the Fe–Fe pairs at 5.41 Å and in none at 7.66 Å. The spins form alternating (100) layers, 3.8 Å apart.", "This is the lowest state found from four collinear starts. The list's distances and energies, per Fe, are from rougher runs with fewer k-points, on the structure relaxed from parallel spins. With the two compared states relaxed and with the full k-points, this state lies 100 meV per Fe below parallel spins.", "In its magnetic order, a distortion strains the crystal by up to 0.3%, which is averaged out in the structure that is given."]}}